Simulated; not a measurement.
{"formula": "KBaHgBi", "space_group": "F-43m", "property": "refractive index and optical absorption", "method": {"name": "r²SCAN with spin–orbit coupling, by independent particles, with the shift that would give HSE06's gap without the coupling, and without excitons, local fields or phonons", "program": "dft", "known_error": "In our tests it missed 15 measured gaps of compounds of Tl, Pb or Bi by 0.4 eV on average, mostly too low, and eight refractive indices were 4% too high."}, "notes": ["Each transition is smeared by 0.1 eV, which limits how well an onset is placed.", "The remaining notes are on the crystal's structure and ground state.", "The ground state's two gaps alone don't show whether spin–orbit coupling has inverted the bands.", "Without spin–orbit coupling, the gap in r²SCAN+rVV10 of a compound of Pb, Bi or Po can be far wider than the real one, as it is in PbTe and Bi₂Te₃.", "With spin–orbit coupling a gap in r²SCAN+rVV10 is usually too narrow, unless the bands are inverted, so it needn't be nearer the real one than the gap without."], "caution": "Some of these results are doubtful; see the notes after them.", "structure": {"cell": {"a": 8.329}, "sites": [["K", "4a", 0, 0, 0], ["Ba", "4b", 0.5, 0.5, 0.5], ["Hg", "4c", 0.25, 0.25, 0.25], ["Bi", "4d", 0.75, 0.75, 0.75]], "relaxed_in": "r²SCAN+rVV10", "starting_structure": "a calculated one from the Open Quantum Materials Database"}, "values": {"refractive_index_at_long_wavelengths": 4.57, "electronic_permittivity": 20.9, "refractive_index_at_589_nm": 2.33, "abbe_number": null, "onset_of_direct_absorption_at_1_per_μm_eV": 0.71, "onset_above_band_gap_eV": 0.0, "onset_of_direct_absorption_at_10_per_μm_eV": 0.89, "direct_absorption_at_589_nm_per_μm": 66, "efficiency_of_an_ideal_solar_cell_0.5_μm_thick_by_direct_absorption_percent": 24.0}, "ground_state": {"method": "r²SCAN+rVV10", "program": "dft", "energy_above_hull_meV_per_atom": 0, "magnetic_order": "none"}, "notes_on_the_results": {"notes": ["Every transition is moved up by 0.04 eV, which without the coupling would make the least direct gap 1.34 eV, as in HSE06. The coupling narrows r²SCAN's least direct gap by 0.63 eV, to 0.67 eV, which the shift makes 0.71 eV. The band gap is taken as 0.71 eV too, since the change in r²SCAN's would leave the one in HSE06 at 0.76 eV, above that direct gap.", "Up to 8 eV, the mean ε₂, smoothed by 0.1 eV, has peaks of 30 at 1.2 eV, 7.5 at 3.3 eV, 4.4 at 6.1 eV and 3.2 at 7.1 eV.", "Light of 589 nm lies above the direct gap, so the index there is the real part of a complex one, which we haven't tested and which can change fast with the wavelength. The index doesn't rise from 656 nm to 486, where it is 2.84 and 1.70, so it has no Abbe number.", "Sunlight (AM1.5G) offers 59.9 mA/cm² above the band gap of 0.71 eV, of which a film 500 nm thick on a mirror, with no reflection at its front, absorbs 59.6. With only the radiative loss of a perfect absorber with that gap, a film's efficiency would be 24.0%.", "Without the coupling, by the same functional and shift, absorption would reach 1 per μm at 1.34 eV, which is 0.29 eV above its band gap of 1.05 eV; at 589 nm the absorption would be 89 per μm and the index 3.79; a film's efficiency would be 24.1%."]}, "run_times": {"this_property": ["r²SCAN single point, 2 runs (4 atoms): 4 s (4×4×4 k-mesh) and 5 s (7×7×7 k-mesh) on 4 vCPUs (Intel Xeon).", "r²SCAN single point with band energies, 5 runs (4 atoms, 4×4×4 k-mesh): from 5 s (bands at 24 k-points) to 6 s (bands at 34 k-points) on 4 vCPUs, summing to 26 s.", "HSE06 single point with band energies (4 atoms, 5×5×5 k-mesh, bands at 6 k-points): 20 s on 16 vCPUs (Intel Xeon).", "r²SCAN+SOC single point with band energies (4 atoms, 4×4×4 k-mesh, with a search for the band edges over many further k-points): 6 s on 16 vCPUs (Intel Xeon).", "r²SCAN+SOC single point with independent-particle optics (4 atoms, 6×6×6 k-mesh, 30×30×30 k-mesh for the optics, 116 bands): 2.1 min on 16 vCPUs (Intel Xeon).", "r²SCAN single point with independent-particle optics (4 atoms, 6×6×6 k-mesh, 30×30×30 k-mesh for the optics, 58 bands): 24 s on 16 vCPUs (AMD EPYC).", "r²SCAN single point with independent-particle optics (4 atoms, 5×5×5 k-mesh, 58 bands, k·p interpolation between the k-points): 11 s on 4 vCPUs (Intel Xeon).", "Together these used 50 vCPU-minutes."]}}